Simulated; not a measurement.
{"formula": "Ba2AuZnGe2", "space_group": "P-6m2", "property": "relaxed structure and formation energy", "method": {"name": "r²SCAN", "program": "dft", "known_error": "On alloys and other crystals with few anions or none in our tests, it missed measured formation enthalpies by 0.05 eV per atom and volumes by 1.5% on average. Its competing phases and elements may have used any of our builds. Put on one zero, their energies agreed within 0.13 meV per atom in nine of ten, but about one magnetic run in fifty ended in another state."}, "notes": ["A learned potential took the relaxation's first steps, and DFT finished it. No distortion of lower symmetry was looked for, except any that an order of spins or orbitals brings, so the crystal may be unstable against one.", "The values with spin–orbit coupling rest on a further run, with no atom moved. All the others leave it out.", "The hull is built from a list of measured and predicted phases of these elements, in the same method. Most of those were relaxed by a learned potential and then loosely by DFT, which in a few left the potential's cell as it was.", "In our tests the cohesive energies of 22 transition metals missed by 0.4 eV per atom on average, and a compound carries its elements' errors in proportion.", "The states at the Fermi level are averaged over about 0.1 eV.", "A label such as Ge1 counts that element's sites, in the structure's order.", "The formation energy is relative to bcc Ba, fcc Au, hcp Zn and diamond Ge.", "Our list of phases has no other structure of this formula, so none was compared."], "structure": {"cell": {"a": 4.444, "c": 9.844}, "sites": [["Ba", "2g", 0, 0, 0.2444], ["Au", "1c", "1/3", "2/3", 0], ["Zn", "1f", "2/3", "1/3", 0.5], ["Ge", "1d", "1/3", "2/3", 0.5], ["Ge", "1e", "2/3", "1/3", 0]], "relaxed_in": "r²SCAN", "before_relaxation": {"source": "a calculated one from the Open Quantum Materials Database", "space_group": "P-6m2", "cell": {"a": 4.491, "c": 9.842}, "sites": [["Ba", "2g", 0, 0, 0.2459], ["Au", "1c", "1/3", "2/3", 0], ["Zn", "1f", "2/3", "1/3", 0.5], ["Ge", "1d", "1/3", "2/3", 0.5], ["Ge", "1e", "2/3", "1/3", 0]]}}, "values": {"formation_energy_eV_per_atom": -0.664, "energy_above_hull_meV_per_atom": 13, "cohesive_energy_eV_per_atom": 3.45, "band_gap_eV": 0.0, "states_at_fermi_level_per_eV_per_atom": 0.53, "unenhanced_sommerfeld_coefficient_mJ_per_K2_per_mol_of_atoms": 1.26, "density_g_per_cm3": 6.73, "volume_Å3_per_atom": 28.06, "magnetic_order": "none", "formation_energy_with_spin_orbit_eV_per_atom": -0.671, "band_gap_with_spin_orbit_eV": 0.0, "states_at_fermi_level_with_spin_orbit_per_eV_per_atom": 0.54, "dimensions_of_bonding": 3, "is_polar": false, "nearest_neighbours_Å": {"Au–Ge": 2.57, "Zn–Ge": 2.57, "Ba–Ge": 3.52}, "neighbours": {"Ba": "6 Ge (3 at 3.52 and 3 at 3.59 Å), 3 Au at 3.52 Å and 3 Zn at 3.59 Å", "Au": "3 Ge at 2.57 Å and 6 Ba at 3.52 Å", "Zn": "3 Ge at 2.57 Å and 6 Ba at 3.59 Å", "Ge1": "3 Zn at 2.57 Å and 6 Ba at 3.59 Å", "Ge2": "3 Au at 2.57 Å and 6 Ba at 3.52 Å"}, "lowest_mixture_of_other_formulas": [{"formula": "BaZnGe", "space_group": "P6_3/mmc", "share_of_atoms": 0.5, "formation_energy_eV_per_atom": -0.596, "structure_is_from": "the Materials Project"}, {"formula": "Ba2AuGe3", "space_group": "Fmmm", "share_of_atoms": 0.333, "formation_energy_eV_per_atom": -0.731, "structure_is_from": "OQMD"}, {"formula": "BaAu2", "space_group": "P6/mmm", "share_of_atoms": 0.167, "formation_energy_eV_per_atom": -0.816, "structure_is_from": "the Materials Project"}], "energy_above_that_mixture_meV_per_atom": 13}, "notes_on_the_results": {"notes": ["No lower state came from starting with parallel or opposed spins. The first, coarse run had moments, which died in the relaxation."]}, "run_times": {"relaxation_and_ground_state": ["The learned potential PET-MAD, first guess at the structure, which DFT may not use (6 atoms): 15 s on 4 vCPUs (AMD EPYC).", "r²SCAN single point, 7 runs: from 7 s (6 atoms, 256 k-points, light settings) to 23 s (12 atoms, 128 k-points, spin-polarised, light settings) on 4 vCPUs (AMD EPYC), summing to 95 s.", "r²SCAN single point, 2 runs (12 atoms, 128 k-points, spin-polarised, light settings): 17 to 43 s each on 16 vCPUs (AMD EPYC).", "r²SCAN relaxation, 2 runs (6 atoms, 324 k-points, spin-polarised, 5 steps): 19 to 20 s each on 16 vCPUs (AMD EPYC).", "r²SCAN single point with band energies (6 atoms, 324 k-points, bands at 128 k-points): 21 s on 4 vCPUs (AMD EPYC).", "r²SCAN single point with density of states (6 atoms, 147 k-points, 1,176-point k-mesh for the density of states): 16 s on 4 vCPUs (AMD EPYC).", "r²SCAN+SOC single point with density of states (6 atoms, 147 k-points, 1,176-point k-mesh for the density of states): 17 s on 16 vCPUs (AMD EPYC).", "Together these used 41 vCPU-minutes."]}}